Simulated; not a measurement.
{"formula": "HgCdTe2", "space_group": "Cm", "property": "surface energy and band edges", "of": {"face": "(3 1 -3)", "terminations": ["HgCdTe2, with HgCdTe2 at 2.30 Å beneath it as cut", "HgCdTe2, with HgCdTe2 at 2.30 Å beneath it as cut"]}, "method": {"name": "r²SCAN+rVV10 on a slab, with HSE06 for the band edges that are marked so", "program": "dft", "known_error": "In our tests on ten faces, ionisation energies were on average 0.4 eV off in HSE06 and 0.8 in r²SCAN, and up to 1.1 and 1.7 too low (MgO), and seven faces' affinities 0.3 and 0.4 eV off on average, and up to 0.9 and 1.2; the surface energy is untested."}, "notes": ["The cut breaks 3.3 Cd–Te (2.82 Å) and 3.3 Hg–Te (2.83 Å) bonds per nm², for the two new faces together.", "The slab's two sides end in the same planes, but their atoms may lie differently, so its energy and stress are their means, and any pair of numbers has one for each.", "The slab is bare and stoichiometric. A learned potential (PET-OMat) chose its cut and starting positions, from which r²SCAN+rVV10 relaxed it, with its middle held. A reconstruction may have been missed.", "The remaining notes are on the crystal's structure and ground state.", "The ground state's two gaps alone don't show whether spin–orbit coupling has inverted the bands.", "With spin–orbit coupling a gap in r²SCAN+rVV10 is usually too narrow, unless the bands are inverted, so it needn't be nearer the real one than the gap without."], "caution": "Some of these results are doubtful; see the notes after them.", "values": {"mean_surface_energy_J_per_m2": 0.28, "ionisation_energy_eV": [5.18, 5.19], "electron_affinity_eV": [4.86, 4.88], "ionisation_energy_hse06_eV": [5.39, 5.41], "electron_affinity_hse06_eV": [4.67, 4.68], "mean_tensile_surface_stress_averaged_over_directions_N_per_m": 0.3, "outer_atoms_move_out_from_slab_middle_A": [{"Cd": -0.63, "Te": 0.21, "Hg": -0.58}, {"Cd": -0.61, "Te": 0.21, "Hg": -0.6}]}, "structure": {"cell": {"a": 17.09, "b": 4.605, "c": 7.965, "beta": 117.7}, "sites": [["Hg", "2a", 0, 0, 0], ["Hg", "2a", 0.25, 0, 0.5845], ["Cd", "2a", 0.4999, 0, 0.4989], ["Cd", "2a", 0.7499, 0, 0.0842], ["Te", "2a", 0.1871, 0, 0.1875], ["Te", "2a", 0.437, 0, 0.77], ["Te", "2a", 0.6866, 0, 0.688], ["Te", "2a", 0.9367, 0, 0.271]], "relaxed_in": "r²SCAN+rVV10", "starting_structure": "a calculated one from the Alexandria database", "slab": {"atoms": 64, "thickness_A": 18.4, "surface_cell": {"a": 10.99, "b": 11.0, "gamma": 87.0}}}, "ground_state": {"method": "r²SCAN+rVV10", "program": "dft", "energy_above_hull_meV_per_atom": 9, "magnetic_order": "none"}, "notes_on_the_results": {"notes": ["The values leave out spin–orbit coupling, which takes the crystal's gap from 0.32 to 0.08 eV, and can move both band edges. If it inverts the bands, the real face may have states that cross the gap.", "The remaining notes are on the crystal's structure and ground state.", "Another structure of this formula, one from the Materials Project in space group R3m, lies 5 meV per atom below the crystal.", "In r²SCAN+rVV10, a gap as narrow as this crystal's is often half the real one, or less."]}, "run_times": {"this_property": ["The learned potential PET-OMat, first guess at the structure, which DFT may not use (8 atoms): 8 s on 4 vCPUs (AMD EPYC).", "The learned potential PET-OMat, screening and relaxations of candidate slabs, 3 runs (at most 128 atoms): from 31 s (1 face) to 2.7 min (14 faces) on 16 vCPUs, summing to 3.8 min.", "r²SCAN+rVV10 relaxation in a fixed cell, 6 runs (cell with vacuum): from 42 s (24 atoms, 10 k-points, 5 steps) to 2.5 min (64 atoms, 9 k-points, 4 steps) on 16 vCPUs (AMD EPYC), summing to 9.0 min.", "r²SCAN+rVV10 single point, 11 runs (cell with vacuum): from 17 s (24 atoms, 8 k-points) to 2.3 min (64 atoms, 9 k-points) on 16 vCPUs (AMD EPYC), summing to 11 min.", "r²SCAN+rVV10 single point, 3 runs (8 atoms): from 31 s (135 k-points) to 38 s (126 k-points) on 4 vCPUs (AMD EPYC), summing to 1.7 min.", "r²SCAN+rVV10 single point with band energies, 3 runs (cell with vacuum): from 2.1 min (40 atoms, 14 k-points, bands at 18 k-points) to 4.0 min (64 atoms, 9 k-points, bands at 14 k-points) on 16 vCPUs (AMD EPYC), summing to 9.9 min.", "r²SCAN+rVV10 single point with band energies, 2 runs (8 atoms, bands at 1 k-point): 15 s (72 k-points) and 20 s (80 k-points) on 4 vCPUs (AMD EPYC).", "HSE06 single point (8 atoms, 72 k-points): 30 s on 16 vCPUs (AMD EPYC).", "HSE06 single point, 3 runs (cell with vacuum): from 2.5 min (40 atoms, 4 k-points) to 6.1 min (40 atoms, 6 k-points) on 16 vCPUs (AMD EPYC), summing to 12 min.", "Together these used 12 vCPU-hours.", "These runs were for 3 cuts of its faces together."]}}